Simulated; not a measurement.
{"formula": "Cs2InPuBr6", "space_group": "P2_1/c", "property": "relaxed structure and formation energy", "method": {"name": "r²SCAN+U (U = 1 eV on Pu)", "program": "dft", "known_error": "On 18 oxides and halides of Np and Pu in our tests, each left out of the fit of its elements' energies, it missed measured formation enthalpies by 0.04 eV per atom on average, but, partly against estimated enthalpies, it put some halides 0.05 to 0.27 too low."}, "notes": ["A learned potential took the relaxation's first steps, and DFT finished it. No distortion of lower symmetry was looked for, except any that an order of spins or orbitals brings, so the crystal may be unstable against one.", "The values with spin–orbit coupling rest on a further run, with no atom moved and the spins started along c. All the others leave it out.", "The hull is built from a list of measured and predicted phases of these elements, in the same method. Most of those were relaxed by a learned potential and then loosely by DFT, which in a few left the potential's cell as it was.", "The energies of the metals with a U, and of O₂, F₂ and Cl₂, each have a shift that is fitted to measured formation enthalpies.", "The density takes Pu's mass number as 244.", "A label such as Br1 counts that element's sites, in the structure's order.", "The formation energy is relative to bcc Cs, tetragonal In, Pu's fitted energy and solid Br₂.", "Our list of phases has no other structure of this formula, so none was compared.", "The moments on plutonium are the spins alone, without the orbital moment, which opposes the spin and is usually as large or larger. The real moments on plutonium, and their order, may be quite different, or they may vanish. With five 5f electrons plutonium's real moment is about 1 μB at most, and with six it is zero, so a larger spin here doesn't mean a larger real moment.", "Plutonium has no stable isotope, so this crystal is radioactive.", "Its gap is called direct or indirect in the zone of the magnetic cell, which is twice as large as the crystal's primitive cell and folds its bands.", "The formation energy isn't corrected for spin–orbit coupling.", "In our tests on NpO₂ and PuO₂, the gap in r²SCAN+U was 0.9 to 1.4 eV too narrow (against the measured gaps in McCleskey et al., J. Appl. Phys. 113, 013515, 2013).", "r²SCAN+U can choose the wrong magnetic order, or give one to a crystal that really has none."], "caution": "Some of these results are doubtful; see the notes after them.", "structure": {"cell": {"a": 8.06, "b": 8.698, "c": 14.261, "beta": 123.56}, "sites": [["Cs", "4e", 0.2249, 0.073, 0.7515], ["In", "2a", 0, 0, 0], ["Pu", "2d", 0.5, 0, 0.5], ["Br", "4e", 0.1642, 0.1802, 0.4606], ["Br", "4e", 0.284, 0.7167, 0.4602], ["Br", "4e", 0.3429, 0.0166, 0.2638]], "relaxed_in": "r²SCAN+U (U = 1 eV on Pu)", "before_relaxation": {"source": "a calculated one from the Alexandria database", "space_group": "P2_1/c", "cell": {"a": 8.241, "b": 8.691, "c": 14.464, "beta": 124.5}, "sites": [["Cs", "4e", 0.2305, 0.0629, 0.7506], ["In", "2a", 0, 0, 0], ["Pu", "2d", 0.5, 0, 0.5], ["Br", "4e", 0.1763, 0.1891, 0.4578], ["Br", "4e", 0.2754, 0.722, 0.4589], ["Br", "4e", 0.3461, 0.023, 0.2652]]}}, "values": {"formation_energy_eV_per_atom": -1.802, "energy_above_hull_meV_per_atom": 9, "band_gap_eV": 1.74, "gap_is_direct": false, "least_direct_gap_eV": 1.75, "density_g_per_cm3": 4.4, "volume_Å3_per_atom": 41.66, "magnetic_order": "antiferromagnetic", "kind_of_order_is_decided_in_this_method": false, "net_moment_μB_per_formula_unit": 0.0, "band_gap_with_spin_orbit_eV": 1.74, "dimensions_of_bonding": 3, "is_polar": false, "nearest_neighbours_Å": {"Pu–Br": 2.87, "In–Br": 3.21, "Cs–Br": 3.65}, "neighbours": {"Cs": "9 Br (8 at 3.65 to 4.02 and 1 at 4.53 Å) [1 more Br at 5.20 Å]", "In": "6 Br (2 at 3.21, 2 at 3.25 and 2 at 3.26 Å) [InBr₆ octahedron, angles 86 to 94°]", "Pu": "6 Br (2 at 2.87, 2 at 2.89 and 2 at 2.90 Å) [PuBr₆ octahedron]", "Br1": "1 Pu at 2.90 Å, 1 In at 3.26 Å and 3 Cs (1 at 3.65, 1 at 3.92 and 1 at 4.01 Å)", "Br2": "1 Pu at 2.89 Å, 1 In at 3.25 Å and 3 Cs (1 at 3.72, 1 at 3.95 and 1 at 4.02 Å)", "Br3": "1 Pu at 2.87 Å, 1 In at 3.21 Å and 3 Cs (1 at 3.67, 1 at 3.69 and 1 at 4.53 Å)"}, "lowest_mixture_of_other_formulas": [{"formula": "Cs3PuBr6", "space_group": "P2_1/c", "share_of_atoms": 0.6, "formation_energy_eV_per_atom": -2.081, "structure_is_by_analogy": true}, {"formula": "InBr", "space_group": "Cmcm", "share_of_atoms": 0.2, "formation_energy_eV_per_atom": -0.765, "structure_is_from": "the Materials Project"}, {"formula": "CsPu2Br7", "space_group": "Pnma", "share_of_atoms": 0.2, "formation_energy_eV_per_atom": -2.049, "structure_is_by_analogy": true}], "energy_above_that_mixture_meV_per_atom": 9}, "notes_on_the_results": {"notes": ["Through its 6 Br, In shares corners with 6 Pu. Through its 6 Br, Pu shares corners with 6 In. That count leaves out Cs.", "The magnetic order is undecided, since the lowest states are too close to rank with confidence. The spins lie 8.1 Å or more apart and hardly couple, so they would be paramagnetic at all but the lowest temperatures.", "The gap depends on the order: in r²SCAN+U and on the same k-points, another state, with a net moment of 5.0 μB per formula unit, has a gap that is 0.14 eV narrower.", "Occupations of the f shells' natural orbitals, out of 1 for each spin, with U = 1 eV on Pu: Pu, majority 1.00 × 2, 0.99 × 3, 0.08 × 2 and minority 0.04 × 2, 0.03, 0.01 × 3, 0.00. These 5f orbitals are found without spin–orbit coupling, which would mix them, so the real states are combinations of them.", "The electrons with a U may settle in several states, and this is the lowest that a search found in this cell."]}, "run_times": {"relaxation_and_ground_state": ["The learned potential PET-OMat, first guess at the structure, which DFT may not use (20 atoms): 7 s on 4 vCPUs (Intel Xeon).", "r²SCAN+U single point, 3 runs (20 atoms, 12 k-points, spin-polarised): from 2.2 min to 7.7 min on 4 vCPUs, summing to 12 min.", "r²SCAN+U single point, 9 runs (spin-polarised, light settings): from 15 s (40 atoms, 9 k-points) to 98 s (40 atoms, 6 k-points) on 16 vCPUs, summing to 7.7 min.", "r²SCAN+U search for the lowest filling of the orbitals, 2 runs (spin-polarised, light settings): 2.2 min (20 atoms, 4 k-points) and 2.5 min (40 atoms, 2 k-points) on 4 vCPUs (Intel Xeon).", "r²SCAN+U relaxation, 4 runs (spin-polarised): from 5.0 min (20 atoms, 60 k-points, 2 steps) to 9.6 min (40 atoms, 32 k-points, 2 steps) on 16 vCPUs (Intel Xeon), summing to 31 min.", "r²SCAN+U single point with band energies, 3 runs (40 atoms, spin-polarised): from 2.2 min (9 k-points, bands at 12 k-points) to 8.1 min (32 k-points, bands at 35 k-points) on 16 vCPUs, summing to 13 min.", "r²SCAN+U+SOC single point with band energies (40 atoms, 9 k-points, bands at 12 k-points): 13 min on 32 vCPUs (AMD EPYC).", "Together these used 22 vCPU-hours."]}}